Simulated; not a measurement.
{"material": "Pm-3n Nb₃Au(100) on Fm-3m YSe(100)", "family": "joints between two conductors", "design": {"substrate": "YSe", "film": "Nb3Au", "fit": 1}, "method": "One abrupt interface between two stoichiometric slabs in vacuum, at 0 K, with the film strained to the substrate. Indices are on the axes of each space group's standard setting. Each crystal was relaxed beforehand in r²SCAN+rVV10 in VASP. The learned potential PET-MAD ranked its faces and endings, and with D3 chose the arrangement, and but for magnetic metals and some other magnets set the film's thinning and inner displacements and each slab's far face, which DFT holds as they are. r²SCAN+rVV10 in our DFT code (PAW, 480 eV, dipole correction) relaxed up to 6 Å on each side of the interface, and the same atoms of each slab alone, for up to three pairs of endings. The values are those of the pair with the highest work of separation less the cost of its two cuts, which is the potential's less what the bare slabs gain in DFT.", "check_against_measurements": {"summary": "The works were compared with published values for 30 pairs. The 6 pairs of solid elements, whose values rest on estimated surface energies, were 0.27 J/m² off (root mean square), but the 24 of a metal on a carbide, nitride or boride, mostly measured as liquid drops and then raised by 28% (the median by which the solid metals' calculated surface energies exceed their liquids' measured surface tensions), were 1.3 J/m² too high on average, and their differences hardly beat predicting none (1.15 against 1.26 J/m²). The work functions of 41 faces, nearly all of elements, were 0.31 eV off, and 0.11 eV too low on average. Works between other compounds, and the distance, are unchecked. About a fifth of the library was added after this comparison: most of its magnets, ordered alloys and semimetals, every crystal of over 24 atoms, and those with Pr, Nd or a noble gas.", "properties": {"work of separation": {"bar": "missed, with an error in a change of 1.18 J/m², against a bar of 0.45 and 1.44 for predicting no change", "least_change_taken_as_resolved": "1.45 J/m²"}, "contact potential": {"bar": "missed, with an error in a change of 0.41 eV, against a bar of 0.30 and 0.82 for predicting no change", "least_change_taken_as_resolved": "0.45 eV"}}}, "warnings": ["Nothing tests how far the two crystals would react in time, or whether this interface could be grown. Other faces, endings or oxygen contents can give very different values."], "substrate": {"formula": "YSe", "space_group": "Fm-3m", "lattice_lengths_A": [5.742, 5.742, 5.742], "face": "(100)", "cells_in_the_ending": 1, "outer_planes_before_relaxing": "YSe, YSe at 2.9 Å", "on_the_relaxed_bare_face": "each element's outermost atom lies at a depth of 0.0 Å for Se and 0.5 Å for Y", "bare_work_function_eV": 2.73}, "film": {"formula": "Nb3Au", "space_group": "Pm-3n", "lattice_lengths_A": [5.203, 5.203, 5.203], "face": "(100)", "cells_in_the_ending": 1, "outer_planes_before_relaxing": "Nb₂Au, Nb at 1.3 Å, Nb₂Au at 2.6 Å", "on_the_relaxed_bare_face": "each element's outermost atom lies at a depth of 0.0 Å for Au and 0.2 Å for Nb", "note": "The lattice lengths are the unstrained crystal's, and the bare levels the strained film's.", "bare_work_function_eV": 4.57}, "fit": "5 cells of Nb₃Au(100) on 8 of YSe(100), with [02-1] along [001], in 131.9 Å² and 180 atoms; the film is strained by −1.3% and −1.3% in the plane and +1.2% along its normal", "values": {"work_of_separation_J_per_m2": 2.03, "shortest_distance_across_A": 2.76, "contact_potential_eV": 1.85}, "standard_errors": {}, "definitions": {"work_of_separation_J_per_m2": "The energy to part the interface into two relaxed slabs, with the film still strained.", "shortest_distance_across_A": "The shortest distance between an atom of the substrate and one of the film.", "contact_potential_eV": "The film's work function less the substrate's, on the bare faces that join."}, "search": ["the learned potential PET-MAD, with D3's dispersion, relaxed 32 placings of 2 pairs of endings, and has a work of separation of 2.05 J/m² for this one", "YSe ends, before relaxing and in one cell of its face, in YSe, YSe at 2.9 Å", "Nb₃Au ends, before relaxing and in one cell of its face, in Nb₂Au, Nb at 1.3 Å, Nb₂Au at 2.6 Å"], "other_endings": ["in the same DFT with Nb₃Au ending in Nb, Nb₂Au at 1.3 Å, Nb at 2.6 Å, which ranks 0.33 J/m² behind: contact potential +1.08 eV and work of separation 1.72 J/m², with a bare work function of 3.81 eV for Nb₃Au and Nb–Se nearest across (its joined cell's furthest atom, of Nb, moved 0.72 Å)"], "bonding": "shortest distance across 2.76 Å (Nb–Se, the film's atom first); contacts within 1.17 times their covalent radii and 0.7 Å of both atoms' shortest: Nb–Se 6.1 per nm² at 2.76–3.00 Å, Au–Y 6.1 per nm² at 2.81–3.48 Å, Au–Se 0.8 per nm² at 2.92 Å, Nb–Y 9.1 per nm² at 3.03–3.54 Å", "structure": {"cell_A": [[8.12, 8.12, 0.0], [-8.12, 8.12, 0.0], [0.0, 0.0, 40.32]], "symbols": "Y Se Y Se Y Se Y Se Y Se Y Se Y Se Y Se Y Se Y Se Y Se Y Se Y Se Y Se Y Se Y Se Y Se Y Se Y Se Y Se Y Se Y Se Y Se Y Se Y Se Y Se Y Se Y Se Y Se Y Se Y Se Y Se Y Se Y Se Y Se Y Se Y Se Y Se Y Se Y Se Nb Nb Nb Au Nb Nb Nb Au Nb Nb Nb Au Nb Nb Nb Au Nb Nb Nb Au Nb Nb Nb Au Nb Nb Nb Au Nb Nb Nb Au Nb Nb Nb Au Nb Nb Nb Au Nb Nb Nb Au Nb Nb Nb Au Nb Nb Nb Au Nb Nb Nb Au Nb Nb Nb Au Nb Nb Nb Au Nb Nb Nb Au Nb Nb Nb Au Nb Nb Nb Au Nb Nb Nb Au Nb Nb Nb Au Nb Nb Nb Au Nb Nb Nb Au Nb Nb Nb Au Nb Nb Nb Au", "substrate_atoms": 80, "positions_from_the_learned_potential_A": [[4.06, 12.18, 7.53], [-2.03, 6.09, 7.14], [-2.03, 6.08, 10.11], [4.06, 12.18, 10.26], [4.06, 12.18, 13.05], [-2.03, 6.09, 13.05], [-2.03, 6.09, 15.78], [-4.05, 4.05, 15.94], [4.05, 12.1, 18.94], [-2.04, 6.07, 18.48], [-4.06, 8.12, 7.53], [-2.03, 10.15, 7.14], [-2.03, 10.14, 10.11], [-4.06, 8.12, 10.26], [-4.06, 8.12, 13.05], [-2.03, 10.15, 13.05], [-2.1, 10.1, 15.89], [-4.13, 8.07, 15.99], [-4.24, 7.62, 19.51], [-2.26, 9.88, 18.71], [-0.0, 16.24, 7.53], [-6.09, 10.15, 7.14], [-6.09, 10.14, 10.11], [-0.0, 16.23, 10.26], [0.0, 0.0, 13.05], [-6.09, 10.15, 13.05], [-6.09, 10.15, 15.96], [-8.1, 8.12, 16.05], [7.98, 8.24, 19.42], [2.04, 2.04, 19.03], [-0.0, 4.06, 7.53], [2.03, 6.09, 7.14], [2.03, 6.08, 10.11], [-0.0, 4.06, 10.26], [-0.0, 4.06, 13.05], [2.03, 6.09, 13.05], [2.08, 6.17, 15.87], [0.08, 4.12, 16.0], [0.19, 4.53, 19.46], [2.21, 6.32, 18.69], [-0.0, 8.12, 7.53], [2.03, 10.15, 7.14], [2.03, 10.14, 10.11], [-0.0, 8.12, 10.26], [0.0, 8.12, 13.05], [2.03, 10.15, 13.05], [2.03, 10.15, 15.82], [-0.01, 8.13, 15.93], [-0.04, 8.15, 18.93], [2.02, 10.12, 18.56], [-0.0, 12.18, 7.53], [2.03, 14.21, 7.14], [2.03, 14.2, 10.11], [-0.0, 12.18, 10.26], [0.0, 12.18, 13.05], [-6.09, 6.09, 13.05], [1.99, 14.14, 15.87], [-0.07, 12.13, 15.95], [-0.13, 11.93, 18.92], [1.84, 13.98, 18.69], [-4.06, 12.18, 7.53], [-2.03, 14.21, 7.14], [-2.03, 14.2, 10.11], [-4.06, 12.18, 10.26], [-4.06, 12.18, 13.05], [-2.03, 14.21, 13.05], [-2.02, 14.22, 15.96], [4.05, 4.07, 16.05], [-3.91, 12.11, 19.39], [-2.01, 14.21, 19.02], [4.06, 8.12, 7.53], [6.09, 10.15, 7.14], [6.09, 10.14, 10.11], [4.06, 8.12, 10.26], [4.06, 8.12, 13.05], [-2.03, 2.03, 13.05], [-1.95, 2.08, 15.89], [4.14, 8.17, 15.94], [4.2, 8.34, 18.89], [-1.81, 2.31, 18.71], [0.43, 5.3, 33.18], [-1.56, 3.26, 31.96], [0.81, 2.47, 31.95], [-2.0, 6.11, 32.15], [0.43, 5.3, 30.75], [-2.41, 4.91, 29.45], [4.9, 10.58, 29.45], [-0.38, 2.87, 29.39], [0.43, 5.3, 28.12], [-1.59, 3.27, 26.8], [0.83, 2.46, 26.8], [-2.01, 6.12, 26.8], [0.41, 5.29, 25.43], [-2.39, 4.9, 24.17], [4.9, 10.54, 24.23], [-0.41, 2.84, 24.21], [0.31, 5.24, 22.74], [-1.66, 3.06, 21.5], [0.8, 2.43, 21.73], [-2.0, 6.13, 21.54], [-2.82, 11.79, 33.18], [-4.81, 9.76, 31.96], [-2.44, 8.97, 31.95], [2.87, 4.49, 32.15], [-2.82, 11.8, 30.75], [2.46, 3.28, 29.45], [-6.47, 8.95, 29.45], [-3.63, 9.36, 29.39], [-2.82, 11.8, 28.12], [-4.84, 9.77, 26.8], [-2.42, 8.96, 26.8], [2.86, 4.49, 26.8], [-2.82, 11.81, 25.44], [2.47, 3.28, 24.25], [-6.47, 8.96, 24.25], [-3.59, 9.38, 24.2], [-2.82, 11.84, 22.74], [-4.82, 9.8, 21.74], [-2.36, 9.18, 21.47], [2.76, 4.5, 21.71], [6.92, 8.55, 33.18], [4.93, 6.51, 31.96], [-0.82, 13.84, 31.95], [4.49, 9.36, 32.15], [6.93, 8.55, 30.75], [4.09, 8.16, 29.45], [3.27, 5.71, 29.45], [-2.0, 14.23, 29.39], [6.92, 8.55, 28.12], [4.9, 6.52, 26.8], [-0.79, 13.83, 26.8], [4.49, 9.36, 26.8], [6.92, 8.54, 25.44], [4.09, 8.13, 24.14], [3.29, 5.71, 24.2], [-2.0, 14.23, 24.21], [6.92, 8.51, 22.74], [4.87, 6.57, 21.66], [-0.78, 13.78, 21.66], [4.37, 9.35, 21.56], [-4.44, 6.92, 33.18], [1.69, 13.0, 31.96], [-4.07, 4.1, 31.95], [-6.88, 7.74, 32.15], [-4.44, 6.93, 30.75], [0.84, 14.65, 29.45], [0.02, 12.2, 29.45], [2.87, 12.61, 29.39], [-4.44, 6.93, 28.12], [1.66, 13.02, 26.8], [-4.04, 4.09, 26.8], [-6.88, 7.74, 26.8], [-4.43, 6.95, 25.43], [0.82, 14.64, 24.2], [0.03, 12.23, 24.15], [2.81, 12.65, 24.25], [-4.33, 6.99, 22.75], [1.79, 13.14, 21.39], [-4.03, 4.18, 21.93], [-6.77, 7.73, 21.71], [2.05, 10.17, 33.18], [0.06, 8.13, 31.96], [2.43, 7.34, 31.95], [-0.38, 10.99, 32.15], [2.06, 10.17, 30.75], [-0.78, 9.78, 29.45], [-1.6, 7.33, 29.45], [1.24, 7.74, 29.39], [2.05, 10.18, 28.12], [0.03, 8.14, 26.8], [2.46, 7.33, 26.8], [-0.38, 10.99, 26.8], [2.05, 10.17, 25.4], [-0.78, 9.81, 24.24], [-1.62, 7.34, 24.18], [1.31, 7.7, 24.25], [2.07, 10.18, 22.72], [0.02, 8.09, 21.93], [2.3, 7.21, 21.38], [-0.26, 11.0, 21.6]], "relaxed_positions_A": [[4.06, 12.18, 7.53], [-2.03, 6.09, 7.14], [-2.03, 6.08, 10.11], [4.06, 12.18, 10.26], [4.06, 12.18, 13.05], [-2.03, 6.09, 13.05], [-2.03, 6.09, 15.81], [-4.06, 4.05, 15.93], [4.07, 12.1, 18.88], [-2.04, 6.07, 18.53], [-4.06, 8.12, 7.53], [-2.03, 10.15, 7.14], [-2.03, 10.14, 10.11], [-4.06, 8.12, 10.26], [-4.06, 8.12, 13.05], [-2.03, 10.15, 13.05], [-2.09, 10.11, 15.94], [-4.13, 8.06, 16.0], [-4.24, 7.71, 19.38], [-2.27, 9.9, 18.76], [-0.0, 16.24, 7.53], [-6.09, 10.15, 7.14], [-6.09, 10.14, 10.11], [-0.0, 16.23, 10.26], [0.0, 0.0, 13.05], [-6.09, 10.15, 13.05], [-6.08, 10.15, 16.02], [-8.11, 8.12, 16.05], [8.05, 8.18, 19.23], [2.04, 2.03, 18.98], [-0.0, 4.06, 7.53], [2.03, 6.09, 7.14], [2.03, 6.08, 10.11], [-0.0, 4.06, 10.26], [0.0, 4.06, 13.05], [2.03, 6.09, 13.05], [2.11, 6.16, 15.94], [0.07, 4.11, 16.0], [0.18, 4.45, 19.33], [2.21, 6.33, 18.77], [-0.0, 8.12, 7.53], [2.03, 10.15, 7.14], [2.03, 10.14, 10.11], [-0.0, 8.12, 10.26], [0.0, 8.12, 13.05], [2.03, 10.15, 13.05], [2.03, 10.14, 15.87], [-0.0, 8.12, 15.93], [-0.05, 8.15, 18.88], [2.02, 10.13, 18.64], [-0.0, 12.18, 7.53], [2.03, 14.21, 7.14], [2.03, 14.2, 10.11], [-0.0, 12.18, 10.26], [0.0, 12.18, 13.05], [-6.09, 6.09, 13.05], [1.96, 14.14, 15.94], [-0.06, 12.12, 15.92], [-0.15, 11.93, 18.82], [1.85, 13.97, 18.76], [-4.06, 12.18, 7.53], [-2.03, 14.21, 7.14], [-2.03, 14.2, 10.11], [-4.06, 12.18, 10.26], [-4.06, 12.18, 13.05], [-2.03, 14.21, 13.05], [-2.03, 14.21, 16.03], [4.06, 4.07, 16.05], [-3.98, 12.14, 19.21], [-2.02, 14.21, 19.04], [4.06, 8.12, 7.53], [6.09, 10.15, 7.14], [6.09, 10.14, 10.11], [4.06, 8.12, 10.26], [4.06, 8.12, 13.05], [-2.03, 2.03, 13.05], [-1.97, 2.07, 15.94], [4.13, 8.17, 15.91], [4.22, 8.35, 18.8], [-1.79, 2.28, 18.76], [0.43, 5.3, 33.15], [-1.56, 3.26, 31.93], [0.8, 2.48, 31.92], [-2.01, 6.12, 32.12], [0.43, 5.31, 30.72], [-2.41, 4.91, 29.42], [4.89, 10.58, 29.42], [-0.38, 2.87, 29.36], [0.43, 5.31, 28.09], [-1.59, 3.28, 26.77], [0.83, 2.47, 26.77], [-2.01, 6.12, 26.77], [0.4, 5.27, 25.48], [-2.39, 4.89, 24.12], [4.88, 10.57, 24.19], [-0.43, 2.84, 24.16], [0.36, 5.24, 22.78], [-1.64, 3.02, 21.45], [0.8, 2.46, 21.66], [-1.99, 6.13, 21.45], [-2.82, 11.8, 33.15], [-4.81, 9.76, 31.93], [-2.44, 8.97, 31.92], [2.87, 4.49, 32.12], [-2.82, 11.8, 30.72], [2.46, 3.29, 29.42], [-6.47, 8.96, 29.42], [-3.63, 9.37, 29.36], [-2.82, 11.8, 28.09], [-4.84, 9.77, 26.77], [-2.42, 8.96, 26.77], [2.86, 4.5, 26.77], [-2.82, 11.82, 25.45], [2.46, 3.27, 24.19], [-6.48, 8.97, 24.19], [-3.58, 9.4, 24.16], [-2.81, 11.85, 22.75], [-4.82, 9.78, 21.67], [-2.37, 9.2, 21.45], [2.78, 4.48, 21.63], [6.92, 8.55, 33.15], [4.93, 6.51, 31.93], [-0.82, 13.84, 31.92], [4.49, 9.36, 32.12], [6.93, 8.55, 30.72], [4.09, 8.16, 29.42], [3.27, 5.71, 29.42], [-2.01, 14.24, 29.36], [6.92, 8.56, 28.09], [4.9, 6.52, 26.77], [-0.79, 13.83, 26.77], [4.49, 9.37, 26.77], [6.92, 8.54, 25.45], [4.09, 8.13, 24.12], [3.27, 5.7, 24.16], [-2.01, 14.24, 24.18], [6.9, 8.51, 22.75], [4.85, 6.54, 21.64], [-0.76, 13.81, 21.64], [4.36, 9.33, 21.55], [-4.45, 6.93, 33.15], [1.68, 13.01, 31.93], [-4.07, 4.1, 31.92], [-6.88, 7.74, 32.12], [-4.44, 6.93, 30.72], [0.84, 14.65, 29.42], [0.02, 12.2, 29.42], [2.87, 12.61, 29.36], [-4.45, 6.93, 28.09], [1.65, 13.02, 26.77], [-4.04, 4.09, 26.77], [-6.88, 7.74, 26.77], [-4.41, 6.98, 25.48], [0.83, 14.66, 24.16], [0.02, 12.23, 24.13], [2.8, 12.67, 24.23], [-4.36, 7.0, 22.78], [1.81, 13.13, 21.39], [-4.0, 4.13, 21.91], [-6.8, 7.75, 21.63], [2.05, 10.17, 33.15], [0.06, 8.13, 31.93], [2.43, 7.35, 31.92], [-0.38, 10.99, 32.12], [2.06, 10.18, 30.72], [-0.79, 9.78, 29.42], [-1.6, 7.33, 29.42], [1.24, 7.74, 29.36], [2.05, 10.18, 28.09], [0.03, 8.15, 26.77], [2.45, 7.34, 26.77], [-0.39, 10.99, 26.77], [2.05, 10.18, 25.47], [-0.77, 9.79, 24.2], [-1.62, 7.34, 24.12], [1.3, 7.69, 24.23], [2.07, 10.19, 22.77], [0.01, 8.14, 21.91], [2.29, 7.22, 21.38], [-0.27, 11.03, 21.57]], "largest_force_eV_per_A": 0.024}, "run_times": ["structure search with the learned potential PET-MAD and D3 (180 atoms): 212 s on 16 vCPUs (AMD EPYC).", "r²SCAN+rVV10 relaxation of a slab in our DFT code, 5 runs (80 to 180 atoms): 109 to 2,026 s each on 16 vCPUs (AMD EPYC, Intel Xeon).", "r²SCAN+rVV10 single point of a slab in our DFT code, 2 runs (180 atoms): 552 to 559 s each on 60 vCPUs (Intel Xeon).", "r²SCAN+rVV10 single point of a slab in our DFT code, 3 runs (80 to 100 atoms): 108 to 488 s each on 16 vCPUs (AMD EPYC, Intel Xeon)."]}